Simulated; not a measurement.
{"formula": "BaSr3Ti4O12", "space_group": "I4mm", "property": "elastic stiffness", "method": {"name": "r²SCAN, from the stresses under small strains with the atoms relaxed, at 0 K", "program": "dft", "known_error": "In our tests of r²SCAN on semiconductors and insulators without moments, the bulk modulus was typically 6% from the measured one (167 crystals), and the shear modulus 4%, mostly too high (57)."}, "notes": ["The remaining notes are on the crystal's structure and ground state.", "The gap in r²SCAN is typically 20 to 30% too narrow, by our tests."], "caution": "Some of these results are doubtful; see the notes after them.", "structure": {"cell": {"a": 7.844, "c": 7.927}, "sites": [["Ba", "2a", 0, 0, 0.0004], ["Sr", "2a", 0, 0, 0.4955], ["Sr", "4b", 0, 0.5, 0.4962], ["Ti", "8c", 0.2497, 0.2497, 0.744], ["O", "8c", 0.2472, 0.2472, 0.5089], ["O", "8d", 0.2512, 0, 0.2589], ["O", "8d", 0.2527, 0, 0.7565]], "relaxed_in": "r²SCAN", "starting_structure": "an ordered model of a disordered alloy, made by putting other elements into a structure from the Materials Project or the Crystallography Open Database and relaxing it with the learned potential PET-OMat"}, "values": {"bulk_modulus_GPa": null, "shear_modulus_GPa": null, "young_modulus_GPa": null, "poisson_ratio": null, "elastically_stable": null, "elastic_constants_GPa": null, "density_g_per_cm3": 5.34}, "ground_state": {"method": "r²SCAN", "program": "dft", "energy_above_hull_meV_per_atom": 5, "magnetic_order": "none"}, "notes_on_the_results": {"notes": ["Two cells with opposite strains lie on average 0.16 meV per atom lower than they would if their stress were linear in the strain, so the stresses give no reliable elastic constants. That happens where the structure is a shallow saddle at 0 K, so that a small strain of either sign tips its atoms off their places.", "A linear fit to the stresses all the same gives, in GPa, C₁₁ = 325, C₁₂ = 109, C₁₃ = 98.9, C₃₃ = 176, C₄₄ = 100, C₆₆ = 124 (atoms relaxed under strains of about 1%, x along a and y in the plane of a and b). Hill's mean of those gives a bulk modulus of 153 GPa and a shear modulus of 95.8 GPa. These numbers may be far off, and don't count as results."]}, "run_times": {"this_property": ["r²SCAN relaxation in a fixed cell for the elastic constants, 5 runs (20 atoms, 72 k-points): from 14 s (4 steps) to 27 s (6 steps) on 16 vCPUs (AMD EPYC), summing to 1.8 min."]}}